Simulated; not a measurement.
{"material": "amorphous Si₀.₆Zr₀.₄O₂ on InAlAs₂", "family": "amorphous insulators on silicon, germanium and other cubic channels", "design": {"channel": "InAlAs2", "host": "Si", "guest": "Zr", "share": 0.4, "nitrogen": 0}, "what": "one periodic stack of amorphous Si₀.₆Zr₀.₄O₂ and InAlAs₂(001), with two interfaces", "formula": "Al24In24Zr20As40O112Si30", "method": "A stack is periodic, with two abrupt interfaces on InAlAs₂(001), and has no native oxide, interlayer, hydrogen or fixed charge. Both of the channel's faces end in Al and In. The insulator has just enough extra anions to take the electrons of the faces' cut bonds. The channel is an unstrained, ordered cell of eight atoms, and not a random alloy. The insulator was melted and quenched between the faces by the learned potential PET-MAD, with every mass set to 25 u, under restraints that keep the channel whole, its back bonds free of anions, the anions apart and the film unpolarised. Then r²SCAN relaxed it for up to about eight steps at one k-point, with the channel's inner planes held, and lined up the two sides by the potentials at their atoms. The insulator's edges are medians over 6 cells of the glass alone, which PET-MAD quenched and r²SCAN relaxed. They are from PBE0 with 1/ε∞ of exact exchange, in one snapshot of PET-MAD's zero-point and 300 K vibrations. The channel's edges are HSE06's at r²SCAN's lattice, with the valence edge raised as spin–orbit coupling raises r²SCAN's. The code is our DFT code, but for the channel's lattice and spin–orbit shift and the glass's ε∞, which are VASP's.", "check_against_measurements": {"summary": "This method failed its check, against internal photoemission from one group on 12 channels and photoemission from seven groups on silicon. Between channels, a change in the insulator's conduction edge over the channel's valence edge was 0.68 eV off (root mean square), where 0.5 was allowed and predicting no change gives 0.70. A change of insulator was 0.69 eV off for electrons, against 0.64, and 0.87 for holes, against 0.92. Without silica, both were about twice as far off as predicting no change. Against internal photoemission, the conduction edges of insulators other than silica lay 0.5 eV too low on silicon, on average, and 0.5 eV too high on germanium. Barriers for holes were 0.7 eV too high on average, and Al₂O₃'s and HfO₂'s on silicon 0.9 to 2.3 eV too high. Nine of the alloy channels weren't compared, SiGe among them. The channel's gap, which the barrier for electrons subtracts, is unchecked, as are the density, the permittivity and the bonds.", "properties": {}}, "caveats": ["The potential feels no long-range field, and it sets where the ions near the interface end up, and so the interface's dipole. Melting eight pairs again in r²SCAN moved their mean barriers by up to 0.7 eV, and the standard errors leave that out.", "A stack has a gap if r²SCAN gives it over 0.3 eV at its one k-point. The others are averaged in, and the mean is unsound if they are the majority.", "By our own rule, a cell is partly crystallised if its cations' strongest Bragg peak is over half a perfect crystal's. Glassy ones have 0.15 to 0.4 of it, and some lie between.", "The hybrid's gaps of these glasses can miss those of real films by about 2 eV either way. Silica's is 9.9 eV against a measured 8.9 (Afanas'ev and Stesmans, 2000)."], "this_stack": {"electron_barrier_ev": 3.102, "hole_barrier_ev": 3.283, "r2scan_gap_at_one_k_point_ev": 1.419}, "mean_of_all_stacks": {"electron_barrier_ev": 2.456, "hole_barrier_ev": 3.929, "percent_with_a_gap": 100.0}, "partly_crystallised": false, "strongest_bragg_peak_of_the_cations": 0.144, "mean_atom_of_the_channel_faces": {"bonds_to_insulator_anions": 2.062, "bonds_to_insulator_cations": 0.125, "bonds_along_the_face": 0.0, "share_with_under_four_bonds": 0.062}, "largest_force_left_ev_angstrom": 0.033, "quench_ps": 14.1, "structure_from_learned_potential": {"lattice_angstrom": [[11.771, 0.0, 0.0], [0.0, 11.771, 0.0], [0.0, 0.0, 32.759]], "sites_fractional": [["Al", 0.0413, 0.9737, 0.458], ["In", 0.227, 0.2357, 0.453], ["Al", 0.0383, 0.5373, 0.4504], ["In", 0.2594, 0.7531, 0.4357], ["Al", 0.4465, 0.975, 0.4503], ["In", 0.7584, 0.2228, 0.4526], ["Al", 0.5197, 0.5528, 0.4662], ["In", 0.7337, 0.7421, 0.4341], ["As", 0.1128, 0.3784, 0.4063], ["As", 0.3746, 0.1299, 0.4053], ["As", 0.1112, 0.8734, 0.3981], ["As", 0.4041, 0.6152, 0.4045], ["As", 0.6154, 0.3773, 0.4173], ["As", 0.9023, 0.1137, 0.4058], ["As", 0.6007, 0.888, 0.4018], ["As", 0.8925, 0.6224, 0.4027], ["Al", 0.9973, 0.2512, 0.3607], ["In", 0.2509, 0.0047, 0.358], ["Al", 0.9953, 0.7484, 0.3568], ["In", 0.2539, 0.496, 0.361], ["Al", 0.5019, 0.2548, 0.3639], ["In", 0.754, 0.0053, 0.3603], ["Al", 0.5019, 0.7512, 0.3585], ["In", 0.7456, 0.4889, 0.3625], ["As", 0.1142, 0.125, 0.3144], ["As", 0.3858, 0.375, 0.3144], ["As", 0.1142, 0.625, 0.3144], ["As", 0.3858, 0.875, 0.3144], ["As", 0.6142, 0.125, 0.3144], ["As", 0.8858, 0.375, 0.3144], ["As", 0.6142, 0.625, 0.3144], ["As", 0.8858, 0.875, 0.3144], ["Al", 0.0, 0.0, 0.2695], ["In", 0.25, 0.25, 0.2695], ["Al", 0.0, 0.5, 0.2695], ["In", 0.25, 0.75, 0.2695], ["Al", 0.5, 0.0, 0.2695], ["In", 0.75, 0.25, 0.2695], ["Al", 0.5, 0.5, 0.2695], ["In", 0.75, 0.75, 0.2695], ["As", 0.1142, 0.375, 0.2246], ["As", 0.3858, 0.125, 0.2246], ["As", 0.1142, 0.875, 0.2246], ["As", 0.3858, 0.625, 0.2246], ["As", 0.6142, 0.375, 0.2246], ["As", 0.8858, 0.125, 0.2246], ["As", 0.6142, 0.875, 0.2246], ["As", 0.8858, 0.625, 0.2246], ["Al", 0.0, 0.25, 0.1797], ["In", 0.25, 0.0, 0.1797], ["Al", 0.0, 0.75, 0.1797], ["In", 0.25, 0.5, 0.1797], ["Al", 0.5, 0.25, 0.1797], ["In", 0.75, 0.0, 0.1797], ["Al", 0.5, 0.75, 0.1797], ["In", 0.75, 0.5, 0.1797], ["As", 0.1142, 0.125, 0.1347], ["As", 0.3858, 0.375, 0.1347], ["As", 0.1142, 0.625, 0.1347], ["As", 0.3858, 0.875, 0.1347], ["As", 0.6142, 0.125, 0.1347], ["As", 0.8858, 0.375, 0.1347], ["As", 0.6142, 0.625, 0.1347], ["As", 0.8858, 0.875, 0.1347], ["Al", 0.015, 0.9881, 0.0922], ["In", 0.2398, 0.2593, 0.0902], ["Al", 0.0011, 0.5028, 0.0886], ["In", 0.257, 0.7403, 0.0871], ["Al", 0.5069, 0.9968, 0.0925], ["In", 0.7497, 0.2527, 0.087], ["Al", 0.4986, 0.5004, 0.0894], ["In", 0.7424, 0.7569, 0.0924], ["As", 0.1299, 0.395, 0.0394], ["As", 0.385, 0.1243, 0.0555], ["As", 0.1252, 0.8733, 0.0422], ["As", 0.3979, 0.6192, 0.0389], ["As", 0.6081, 0.3836, 0.0421], ["As", 0.9083, 0.119, 0.0522], ["As", 0.6255, 0.8868, 0.0441], ["As", 0.8745, 0.6327, 0.0491], ["Al", 0.9824, 0.2753, 0.0105], ["In", 0.2951, 0.983, 0.0055], ["Al", 0.9863, 0.7554, 0.0042], ["In", 0.2992, 0.4734, 0.9853], ["Al", 0.489, 0.2403, 0.007], ["In", 0.7949, 0.9888, 0.0049], ["Al", 0.5124, 0.7633, 0.9986], ["In", 0.7359, 0.5334, 0.9978], ["Si", 0.3351, 0.2087, 0.9375], ["Si", 0.9718, 0.374, 0.7804], ["Zr", 0.3152, 0.1249, 0.7555], ["Zr", 0.978, 0.0711, 0.6249], ["Si", 0.5598, 0.2712, 0.8975], ["O", 0.6461, 0.2746, 0.5956], ["O", 0.9151, 0.492, 0.767], ["O", 0.8689, 0.8912, 0.8303], ["O", 0.1672, 0.7861, 0.7], ["Si", 0.2267, 0.3386, 0.7823], ["O", 0.26, 0.0216, 0.5488], ["O", 0.0305, 0.2403, 0.8783], ["O", 0.5633, 0.0788, 0.5657], ["O", 0.9137, 0.9601, 0.4864], ["Si", 0.9232, 0.0012, 0.8529], ["O", 0.614, 0.5523, 0.9102], ["O", 0.6173, 0.663, 0.4779], ["O", 0.2307, 0.2912, 0.7348], ["Si", 0.7156, 0.3197, 0.7034], ["Si", 0.6131, 0.6856, 0.9199], ["O", 0.2655, 0.6163, 0.8299], ["O", 0.5091, 0.5286, 0.6715], ["Si", 0.7679, 0.0665, 0.7055], ["O", 0.3157, 0.443, 0.7851], ["O", 0.261, 0.963, 0.8061], ["Zr", 0.082, 0.247, 0.7055], ["O", 0.4223, 0.257, 0.9036], ["Zr", 0.1018, 0.7186, 0.5273], ["O", 0.4022, 0.6429, 0.7666], ["Si", 0.0381, 0.5114, 0.6628], ["O", 0.8691, 0.0526, 0.6708], ["O", 0.7556, 0.1973, 0.7209], ["Si", 0.6264, 0.0816, 0.9419], ["O", 0.8303, 0.9436, 0.5569], ["O", 0.7279, 0.6409, 0.7054], ["O", 0.9312, 0.7516, 0.9014], ["O", 0.3358, 0.9696, 0.6494], ["O", 0.0493, 0.3508, 0.5487], ["O", 0.7024, 0.7479, 0.8901], ["O", 0.6064, 0.1404, 0.8978], ["Zr", 0.8989, 0.861, 0.7602], ["Zr", 0.2038, 0.9476, 0.6904], ["Zr", 0.3585, 0.5065, 0.6474], ["Si", 0.4947, 0.7026, 0.798], ["O", 0.9894, 0.2413, 0.9574], ["O", 0.0993, 0.8661, 0.9268], ["Zr", 0.4795, 0.984, 0.6857], ["O", 0.8017, 0.3524, 0.6665], ["Si", 0.1065, 0.4495, 0.5771], ["O", 0.4504, 0.4823, 0.5035], ["O", 0.4455, 0.0647, 0.7903], ["Zr", 0.3562, 0.3972, 0.5429], ["O", 0.0545, 0.0203, 0.8381], ["O", 0.1944, 0.6082, 0.7484], ["O", 0.121, 0.8961, 0.5003], ["Si", 0.9597, 0.8668, 0.9259], ["O", 0.7238, 0.5279, 0.6092], ["Zr", 0.7772, 0.3697, 0.6058], ["O", 0.8462, 0.3348, 0.0085], ["Si", 0.5362, 0.196, 0.5894], ["O", 0.0644, 0.8927, 0.7723], ["O", 0.7196, 0.708, 0.5573], ["Si", 0.5962, 0.0294, 0.5206], ["O", 0.9156, 0.9779, 0.9025], ["O", 0.391, 0.8002, 0.5975], ["O", 0.0557, 0.4081, 0.6929], ["O", 0.4245, 0.9664, 0.8633], ["Si", 0.159, 0.786, 0.8917], ["O", 0.0216, 0.6455, 0.9727], ["O", 0.0614, 0.1915, 0.6487], ["O", 0.7584, 0.1067, 0.9567], ["O", 0.8358, 0.404, 0.5501], ["O", 0.628, 0.6921, 0.9714], ["O", 0.4426, 0.2741, 0.5676], ["O", 0.7565, 0.8055, 0.4935], ["Zr", 0.7231, 0.4635, 0.8766], ["Si", 0.8615, 0.863, 0.5185], ["O", 0.9126, 0.864, 0.9739], ["Zr", 0.7942, 0.296, 0.9522], ["O", 0.6437, 0.0256, 0.6902], ["O", 0.2682, 0.2247, 0.8047], ["O", 0.1666, 0.7914, 0.5751], ["Si", 0.0778, 0.2864, 0.9213], ["O", 0.8607, 0.1217, 0.8462], ["Si", 0.6328, 0.7543, 0.5208], ["O", 0.795, 0.7277, 0.6342], ["O", 0.368, 0.2888, 0.9787], ["O", 0.5544, 0.1364, 0.9793], ["O", 0.1597, 0.0857, 0.7231], ["O", 0.3431, 0.0691, 0.9455], ["O", 0.1187, 0.9615, 0.6347], ["Zr", 0.8724, 0.1035, 0.5364], ["O", 0.5906, 0.9501, 0.9377], ["O", 0.5182, 0.8216, 0.6927], ["O", 0.8145, 0.4739, 0.9434], ["O", 0.1648, 0.5766, 0.666], ["O", 0.0769, 0.4225, 0.9254], ["O", 0.505, 0.0623, 0.4864], ["O", 0.4612, 0.8368, 0.8003], ["O", 0.2655, 0.3155, 0.5054], ["Si", 0.4692, 0.2502, 0.673], ["O", 0.2947, 0.8001, 0.8984], ["O", 0.4868, 0.7415, 0.9162], ["O", 0.5778, 0.6972, 0.6178], ["O", 0.4878, 0.6466, 0.8425], ["Si", 0.2876, 0.5773, 0.7836], ["O", 0.3741, 0.3421, 0.6611], ["O", 0.8095, 0.9938, 0.7455], ["O", 0.6027, 0.6747, 0.7683], ["O", 0.8862, 0.5611, 0.8731], ["O", 0.9439, 0.7588, 0.5289], ["Zr", 0.7593, 0.5597, 0.764], ["O", 0.341, 0.5264, 0.928], ["Zr", 0.5332, 0.6637, 0.7058], ["O", 0.6288, 0.3234, 0.9383], ["O", 0.5958, 0.8919, 0.5249], ["O", 0.4899, 0.1575, 0.6354], ["Si", 0.8379, 0.6909, 0.6792], ["O", 0.3477, 0.9628, 0.7263], ["O", 0.4048, 0.5699, 0.5924], ["Si", 0.2153, 0.6608, 0.7028], ["Si", 0.1293, 0.9246, 0.8138], ["Si", 0.9061, 0.2471, 0.8568], ["Si", 0.4033, 0.9558, 0.8146], ["O", 0.2358, 0.4216, 0.5919], ["Si", 0.9366, 0.3714, 0.5199], ["Zr", 0.3546, 0.6335, 0.8829], ["O", 0.104, 0.3907, 0.7954], ["O", 0.3468, 0.6478, 0.6887], ["O", 0.4033, 0.8565, 0.9817], ["O", 0.8238, 0.3068, 0.8908], ["Zr", 0.265, 0.9105, 0.5952], ["O", 0.9724, 0.2647, 0.7505], ["O", 0.9599, 0.4656, 0.4857], ["O", 0.7133, 0.1004, 0.5061], ["O", 0.5999, 0.35, 0.8607], ["O", 0.7065, 0.4148, 0.7396], ["O", 0.9376, 0.5953, 0.6758], ["Zr", 0.8245, 0.7111, 0.8493], ["O", 0.0402, 0.0565, 0.5547], ["O", 0.2033, 0.2366, 0.9292], ["O", 0.5115, 0.7017, 0.5397], ["O", 0.145, 0.6507, 0.8984], ["O", 0.8413, 0.7147, 0.7868], ["O", 0.1112, 0.5651, 0.5511], ["O", 0.4275, 0.1617, 0.7086], ["O", 0.1311, 0.6458, 0.4683], ["O", 0.8688, 0.1743, 0.5901], ["O", 0.8926, 0.7931, 0.7053], ["Zr", 0.0008, 0.5736, 0.9192], ["Si", 0.7069, 0.6622, 0.6036], ["Zr", 0.4299, 0.9125, 0.9191], ["O", 0.1253, 0.0937, 0.4802], ["O", 0.8977, 0.2488, 0.4988], ["Si", 0.4691, 0.6937, 0.586], ["O", 0.5872, 0.3063, 0.6855], ["O", 0.0202, 0.4676, 0.6163], ["O", 0.1248, 0.8182, 0.8457], ["Si", 0.1438, 0.0199, 0.5236], ["O", 0.3568, 0.8702, 0.4641], ["O", 0.7223, 0.5636, 0.8269], ["O", 0.8972, 0.3362, 0.8205]]}, "structure_after_r2scan": {"lattice_angstrom": [[11.771, 0.0, 0.0], [0.0, 11.771, 0.0], [0.0, 0.0, 32.759]], "sites_fractional": [["Al", 0.0342, 0.9749, 0.4569], ["In", 0.2217, 0.2336, 0.4524], ["Al", 0.0342, 0.5367, 0.4502], ["In", 0.2542, 0.7516, 0.4364], ["Al", 0.4438, 0.9762, 0.4482], ["In", 0.752, 0.2204, 0.4518], ["Al", 0.5153, 0.5508, 0.4642], ["In", 0.7292, 0.7413, 0.4333], ["As", 0.1098, 0.3783, 0.406], ["As", 0.3711, 0.1321, 0.4046], ["As", 0.1077, 0.8717, 0.3982], ["As", 0.3996, 0.6159, 0.4038], ["As", 0.6124, 0.375, 0.4165], ["As", 0.9001, 0.1151, 0.4059], ["As", 0.5984, 0.8877, 0.4008], ["As", 0.8901, 0.6242, 0.4028], ["Al", 0.9966, 0.2511, 0.3604], ["In", 0.2489, 0.0025, 0.3583], ["Al", 0.9942, 0.7477, 0.3565], ["In", 0.2518, 0.4947, 0.3609], ["Al", 0.5, 0.2536, 0.3632], ["In", 0.7537, 0.0043, 0.3603], ["Al", 0.4994, 0.7502, 0.3583], ["In", 0.7451, 0.4883, 0.3627], ["As", 0.1142, 0.125, 0.3144], ["As", 0.3858, 0.375, 0.3144], ["As", 0.1142, 0.625, 0.3144], ["As", 0.3858, 0.875, 0.3144], ["As", 0.6142, 0.125, 0.3144], ["As", 0.8858, 0.375, 0.3144], ["As", 0.6142, 0.625, 0.3144], ["As", 0.8858, 0.875, 0.3144], ["Al", 0.0, 0.0, 0.2695], ["In", 0.25, 0.25, 0.2695], ["Al", 0.0, 0.5, 0.2695], ["In", 0.25, 0.75, 0.2695], ["Al", 0.5, 0.0, 0.2695], ["In", 0.75, 0.25, 0.2695], ["Al", 0.5, 0.5, 0.2695], ["In", 0.75, 0.75, 0.2695], ["As", 0.1142, 0.375, 0.2246], ["As", 0.3858, 0.125, 0.2246], ["As", 0.1142, 0.875, 0.2246], ["As", 0.3858, 0.625, 0.2246], ["As", 0.6142, 0.375, 0.2246], ["As", 0.8858, 0.125, 0.2246], ["As", 0.6142, 0.875, 0.2246], ["As", 0.8858, 0.625, 0.2246], ["Al", 0.0, 0.25, 0.1797], ["In", 0.25, 0.0, 0.1797], ["Al", 0.0, 0.75, 0.1797], ["In", 0.25, 0.5, 0.1797], ["Al", 0.5, 0.25, 0.1797], ["In", 0.75, 0.0, 0.1797], ["Al", 0.5, 0.75, 0.1797], ["In", 0.75, 0.5, 0.1797], ["As", 0.1142, 0.125, 0.1347], ["As", 0.3858, 0.375, 0.1347], ["As", 0.1142, 0.625, 0.1347], ["As", 0.3858, 0.875, 0.1347], ["As", 0.6142, 0.125, 0.1347], ["As", 0.8858, 0.375, 0.1347], ["As", 0.6142, 0.625, 0.1347], ["As", 0.8858, 0.875, 0.1347], ["Al", 0.0132, 0.9889, 0.0916], ["In", 0.2404, 0.2589, 0.0904], ["Al", 0.0026, 0.502, 0.0887], ["In", 0.2562, 0.7404, 0.0869], ["Al", 0.5049, 0.9982, 0.0924], ["In", 0.7485, 0.2509, 0.0879], ["Al", 0.4979, 0.5009, 0.0889], ["In", 0.7414, 0.757, 0.0924], ["As", 0.1291, 0.3925, 0.0384], ["As", 0.382, 0.1222, 0.0542], ["As", 0.1214, 0.8712, 0.0411], ["As", 0.3952, 0.6188, 0.0383], ["As", 0.6053, 0.3773, 0.042], ["As", 0.9041, 0.1185, 0.0508], ["As", 0.6217, 0.8863, 0.0441], ["As", 0.8761, 0.6324, 0.0497], ["Al", 0.9819, 0.2725, 0.009], ["In", 0.2902, 0.9812, 0.0042], ["Al", 0.982, 0.7535, 0.0025], ["In", 0.2945, 0.473, 0.9842], ["Al", 0.4848, 0.2364, 0.0052], ["In", 0.7888, 0.9864, 0.0043], ["Al", 0.5073, 0.7658, 0.9983], ["In", 0.7554, 0.5073, 0.0014], ["Si", 0.331, 0.2056, 0.9359], ["Si", 0.9629, 0.3709, 0.7796], ["Zr", 0.3067, 0.1206, 0.7554], ["Zr", 0.9701, 0.0711, 0.6247], ["Si", 0.5563, 0.2672, 0.8955], ["O", 0.6412, 0.2729, 0.5946], ["O", 0.9052, 0.4877, 0.7655], ["O", 0.8624, 0.887, 0.8274], ["O", 0.1567, 0.7778, 0.6958], ["Si", 0.2198, 0.3368, 0.7812], ["O", 0.2525, 0.0155, 0.5485], ["O", 0.0249, 0.2336, 0.8765], ["O", 0.5555, 0.081, 0.5637], ["O", 0.9059, 0.9601, 0.4848], ["Si", 0.916, 0.997, 0.8502], ["O", 0.6108, 0.5536, 0.9099], ["O", 0.6103, 0.6633, 0.476], ["O", 0.2232, 0.2881, 0.7339], ["Si", 0.7029, 0.314, 0.703], ["Si", 0.6029, 0.6883, 0.918], ["O", 0.2492, 0.6177, 0.8271], ["O", 0.4991, 0.523, 0.6673], ["Si", 0.7576, 0.0594, 0.7044], ["O", 0.3068, 0.4431, 0.7827], ["O", 0.2526, 0.9544, 0.8051], ["Zr", 0.0728, 0.2425, 0.7061], ["O", 0.4193, 0.2516, 0.9018], ["Zr", 0.0887, 0.7182, 0.5278], ["O", 0.3869, 0.6442, 0.7638], ["Si", 0.0231, 0.5025, 0.6617], ["O", 0.8581, 0.0478, 0.6693], ["O", 0.7437, 0.1902, 0.7191], ["Si", 0.6203, 0.0764, 0.9395], ["O", 0.8219, 0.9434, 0.5553], ["O", 0.7144, 0.632, 0.7046], ["O", 0.9189, 0.7478, 0.9002], ["O", 0.328, 0.9591, 0.6501], ["O", 0.0434, 0.349, 0.5462], ["O", 0.6894, 0.7492, 0.8862], ["O", 0.605, 0.1373, 0.8954], ["Zr", 0.8906, 0.8529, 0.7586], ["Zr", 0.1937, 0.9409, 0.6916], ["Zr", 0.3483, 0.4977, 0.6441], ["Si", 0.4819, 0.6935, 0.7971], ["O", 0.9866, 0.2362, 0.9558], ["O", 0.0892, 0.8618, 0.9249], ["Zr", 0.4695, 0.9725, 0.6868], ["O", 0.7869, 0.3505, 0.6661], ["Si", 0.0961, 0.4455, 0.5765], ["O", 0.4461, 0.48, 0.5014], ["O", 0.4376, 0.0552, 0.7879], ["Zr", 0.351, 0.3991, 0.5415], ["O", 0.0463, 0.0165, 0.8342], ["O", 0.1799, 0.6018, 0.7456], ["O", 0.1119, 0.8936, 0.4991], ["Si", 0.9498, 0.8632, 0.9243], ["O", 0.7111, 0.5255, 0.6062], ["Zr", 0.7713, 0.3693, 0.6051], ["O", 0.847, 0.3359, 0.0058], ["Si", 0.5295, 0.1965, 0.5885], ["O", 0.0593, 0.8852, 0.7689], ["O", 0.7079, 0.708, 0.5555], ["Si", 0.5884, 0.0303, 0.5191], ["O", 0.9087, 0.9741, 0.8997], ["O", 0.3687, 0.7869, 0.5946], ["O", 0.0426, 0.4034, 0.6933], ["O", 0.4147, 0.9688, 0.8622], ["Si", 0.1474, 0.7811, 0.8898], ["O", 0.0123, 0.6433, 0.9706], ["O", 0.05, 0.1929, 0.6488], ["O", 0.753, 0.1006, 0.9546], ["O", 0.8287, 0.4027, 0.5488], ["O", 0.6156, 0.7071, 0.9675], ["O", 0.4369, 0.2764, 0.5667], ["O", 0.7442, 0.8107, 0.4917], ["Zr", 0.7162, 0.4607, 0.8773], ["Si", 0.8514, 0.8638, 0.5166], ["O", 0.9056, 0.8621, 0.9724], ["Zr", 0.7903, 0.286, 0.9502], ["O", 0.6338, 0.0161, 0.689], ["O", 0.2632, 0.2236, 0.8037], ["O", 0.142, 0.7986, 0.5757], ["Si", 0.0733, 0.282, 0.9193], ["O", 0.8542, 0.1179, 0.843], ["Si", 0.6218, 0.7554, 0.5191], ["O", 0.7779, 0.7237, 0.6336], ["O", 0.3645, 0.2859, 0.9767], ["O", 0.5494, 0.1345, 0.9762], ["O", 0.1519, 0.0823, 0.7232], ["O", 0.3361, 0.0662, 0.944], ["O", 0.1114, 0.9643, 0.6359], ["Zr", 0.8653, 0.1031, 0.5358], ["O", 0.5811, 0.9466, 0.9346], ["O", 0.5053, 0.8093, 0.692], ["O", 0.8146, 0.4666, 0.9415], ["O", 0.148, 0.5701, 0.6632], ["O", 0.0704, 0.4182, 0.9223], ["O", 0.5004, 0.0655, 0.4841], ["O", 0.4533, 0.8283, 0.8019], ["O", 0.2595, 0.319, 0.5038], ["Si", 0.4575, 0.2436, 0.6722], ["O", 0.2831, 0.7979, 0.8949], ["O", 0.4747, 0.7382, 0.9096], ["O", 0.5626, 0.6944, 0.6143], ["O", 0.4725, 0.6275, 0.8395], ["Si", 0.2731, 0.5765, 0.7816], ["O", 0.3618, 0.3354, 0.6599], ["O", 0.8011, 0.9857, 0.7437], ["O", 0.5887, 0.6639, 0.7672], ["O", 0.8771, 0.5579, 0.8715], ["O", 0.9305, 0.7556, 0.5251], ["Zr", 0.7474, 0.5527, 0.764], ["O", 0.3327, 0.5231, 0.9264], ["Zr", 0.5154, 0.6517, 0.7056], ["O", 0.6272, 0.3214, 0.9356], ["O", 0.584, 0.8929, 0.5236], ["O", 0.4816, 0.156, 0.6336], ["Si", 0.8221, 0.6823, 0.678], ["O", 0.3365, 0.9538, 0.7268], ["O", 0.3958, 0.5608, 0.5881], ["Si", 0.2013, 0.6515, 0.6999], ["Si", 0.1201, 0.9172, 0.8117], ["Si", 0.9002, 0.2419, 0.8555], ["Si", 0.3946, 0.9494, 0.8141], ["O", 0.2257, 0.4187, 0.5907], ["Si", 0.9292, 0.37, 0.5184], ["Zr", 0.3415, 0.6292, 0.8809], ["O", 0.096, 0.3872, 0.7936], ["O", 0.3332, 0.6348, 0.6863], ["O", 0.3957, 0.8535, 0.9796], ["O", 0.8177, 0.299, 0.8897], ["Zr", 0.2517, 0.9075, 0.5959], ["O", 0.9613, 0.26, 0.7503], ["O", 0.9515, 0.4634, 0.4839], ["O", 0.7072, 0.0991, 0.5046], ["O", 0.596, 0.3467, 0.8588], ["O", 0.695, 0.4075, 0.7396], ["O", 0.9201, 0.5859, 0.6721], ["Zr", 0.8136, 0.7078, 0.8479], ["O", 0.033, 0.0548, 0.554], ["O", 0.2004, 0.2357, 0.9263], ["O", 0.4985, 0.7021, 0.5365], ["O", 0.1345, 0.646, 0.8966], ["O", 0.8283, 0.7095, 0.785], ["O", 0.0968, 0.5654, 0.5529], ["O", 0.4142, 0.1532, 0.7068], ["O", 0.1274, 0.6437, 0.4693], ["O", 0.8635, 0.1743, 0.5893], ["O", 0.8811, 0.7832, 0.7039], ["Zr", 0.9899, 0.5673, 0.9181], ["Si", 0.6927, 0.66, 0.6016], ["Zr", 0.42, 0.9074, 0.9171], ["O", 0.1208, 0.0914, 0.4797], ["O", 0.8905, 0.2471, 0.4974], ["Si", 0.4551, 0.6876, 0.5826], ["O", 0.5731, 0.3013, 0.6863], ["O", 0.0071, 0.4532, 0.6155], ["O", 0.1096, 0.8126, 0.8439], ["Si", 0.1364, 0.0162, 0.5231], ["O", 0.3517, 0.8734, 0.4617], ["O", 0.7129, 0.559, 0.8264], ["O", 0.8908, 0.3341, 0.8201]]}, "definitions": "The barrier for holes is the channel's valence edge less the insulator's, and that for electrons is the insulator's conduction edge less the channel's. By our own rule, the glass's valence edge passes over one filled level for every 20 anions, which in oxides usually puts it 0.2 to 0.7 eV under the highest, and with nitrogen can put it further. Its conduction edge passes over up to as many empty levels that are spread over fewer than ten atoms.", "run_times": ["r²SCAN and HSE06 on the channel's crystal in our DFT code (8 atoms): 322 s on 16 vCPUs (Intel Xeon).", "melt, quench and vibrations of the glass with PET-MAD, 6 runs (105 atoms): 914 to 1,838 s each on 4 vCPUs (AMD EPYC, Intel Xeon).", "r²SCAN relaxation of the glass in our DFT code, 6 runs (105 atoms): 167 to 313 s each on 16 vCPUs (AMD EPYC).", "levels of the glass in our DFT code, once with HSE06 and twice with dielectric-dependent PBE0, 6 runs (105 atoms): 193 to 270 s each on 16 vCPUs (AMD EPYC).", "melt and quench of the insulator on the channel with PET-MAD, 10 runs (250 atoms): 1,016 to 1,370 s each on 16 vCPUs (AMD EPYC).", "r²SCAN relaxation of the stack in our DFT code, 10 runs (250 atoms): 243 to 719 s each on 16 vCPUs (AMD EPYC, Intel Xeon)."]}